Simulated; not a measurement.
{"formula": "LaFeAl5", "space_group": "P4/mmm", "property": "relaxed structure and formation energy", "method": {"name": "r²SCAN", "program": "dft", "known_error": "On magnetic metals in our tests, it missed measured formation enthalpies by 0.08 eV per atom and volumes by 2% on average. Its competing phases and elements may have used any of our builds. Put on one zero, their energies agreed within 0.13 meV per atom in nine of ten, but about one magnetic run in fifty ended in another state."}, "notes": ["A learned potential took the relaxation's first steps, and DFT finished it. No distortion of lower symmetry was looked for, except any that an order of spins or orbitals brings, so the crystal may be unstable against one.", "The hull is built from a list of measured and predicted phases of these elements, in the same method. Most of those were relaxed by a learned potential and then loosely by DFT, which in a few left the potential's cell as it was.", "In our tests the cohesive energies of 22 transition metals missed by 0.4 eV per atom on average, and a compound carries its elements' errors in proportion.", "The states at the Fermi level are averaged over about 0.1 eV.", "A label such as Al1 counts that element's sites, in the structure's order.", "The formation energy is relative to double hcp La, ferromagnetic bcc Fe and fcc Al.", "Our list of phases has no other structure of this formula, so none was compared.", "r²SCAN puts the magnetic metals Cr, Fe and Co too low in energy beside many of their compounds, so one that has been made can seem unstable, most of all where that element is among its competing phases. In our tests, the formation energies of CoSb, Co₂P, Zr₂Co, HfCo₂, FeGe, FeSi and Cr₃Si lay about 0.1 to 0.2 eV per atom above measured ones, but those of Pt's alloys with Cr or Fe (CrPt₃, FePt, FePt₃ and Fe₃Pt) lay about as far below.", "r²SCAN can give a metal moments that are too large, or that the real one lacks, and can choose the wrong order."], "structure": {"cell": {"a": 4.33, "c": 7.107}, "sites": [["La", "1a", 0, 0, 0], ["Fe", "1b", 0, 0, 0.5], ["Al", "1c", 0.5, 0.5, 0], ["Al", "4i", 0, 0.5, 0.3173]], "relaxed_in": "r²SCAN", "before_relaxation": {"source": "a calculated one from the Alexandria database", "space_group": "P4/mmm", "cell": {"a": 4.309, "c": 7.118}, "sites": [["La", "1a", 0, 0, 0], ["Fe", "1b", 0, 0, 0.5], ["Al", "1c", 0.5, 0.5, 0], ["Al", "4i", 0, 0.5, 0.3198]]}}, "values": {"formation_energy_eV_per_atom": -0.254, "energy_above_hull_meV_per_atom": 139, "cohesive_energy_eV_per_atom": 4.05, "band_gap_eV": 0.0, "states_at_fermi_level_per_eV_per_atom": 0.26, "unenhanced_sommerfeld_coefficient_mJ_per_K2_per_mol_of_atoms": 0.62, "density_g_per_cm3": 4.11, "volume_Å3_per_atom": 19.03, "magnetic_order": "antiferromagnetic", "kind_of_order_is_decided_in_this_method": true, "net_moment_μB_per_formula_unit": 0.0, "dimensions_of_bonding": 3, "is_polar": false, "nearest_neighbours_Å": {"Fe–Al": 2.52, "La–Al": 3.06}, "neighbours": {"La": "12 Al (4 at 3.06 and 8 at 3.13 Å)", "Fe": "8 Al at 2.52 Å [cube]", "Al1": "4 La at 3.06 Å and 8 Al at 3.13 Å [cuboctahedron]", "Al2": "2 Fe at 2.52 Å, 7 Al (1 at 2.60, 4 at 3.06 and 2 at 3.13 Å) and 2 La at 3.13 Å"}, "shortest_distances_of_other_pairs_Å": {"La–Fe": 3.55}, "lowest_mixture_of_other_formulas": [{"formula": "LaFe2Al8", "space_group": "Pbam", "share_of_atoms": 0.471, "formation_energy_eV_per_atom": -0.352, "structure_is_from": "the Materials Project"}, {"formula": "LaAl3", "space_group": "P6_3/mmc", "share_of_atoms": 0.343, "formation_energy_eV_per_atom": -0.481, "structure_is_from": "the Materials Project"}, {"formula": "LaFe4Al8", "space_group": "I4/mmm", "share_of_atoms": 0.186, "formation_energy_eV_per_atom": -0.335, "structure_is_from": "the Materials Project"}], "energy_above_that_mixture_meV_per_atom": 139}, "notes_on_the_results": {"notes": ["It has no gap, as the valence and conduction bands overlap, by at least 0.44 eV."]}, "run_times": {"relaxation_and_ground_state": ["The learned potential PET-OMat, first guess at the structure, which DFT may not use (7 atoms): 8 s on 4 vCPUs (AMD EPYC).", "r²SCAN single point, 14 runs: from 7 s (7 atoms, 256 k-points, light settings) to 27 s (7 atoms, 640 k-points, spin-polarised) on 4 vCPUs (Intel Xeon), summing to 3.9 min.", "r²SCAN single point (14 atoms, 392 k-points, spin-polarised): 28 s on 16 vCPUs (Intel Xeon).", "r²SCAN relaxation, 3 runs (spin-polarised): from 6 s (14 atoms, 147 k-points, 4 steps) to 10 s (7 atoms, 640 k-points, 4 steps) on 16 vCPUs (Intel Xeon), summing to 26 s.", "r²SCAN single point with band energies, 4 runs (14 atoms, 392 k-points, spin-polarised): from 18 s (bands at 36 k-points) to 28 s (bands at 280 k-points) on 16 vCPUs (Intel Xeon), summing to 85 s.", "Together these used 53 vCPU-minutes."]}}